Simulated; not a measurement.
{"conductor": "Rh (fcc)", "boundary": "Σ3 (112)[1-10] symmetric tilt boundary", "disorientation_deg": 60.0, "guest": "H", "series": ["The resistance that guests add to the Σ3 (112)[1-10] symmetric tilt boundary of Rh (fcc)", "The resistance that H adds to conductors' grain boundaries"], "method": "Landauer transmission at zero bias between two semi-infinite perfect crystals, from plane-wave PAW DFT in our DFT code, in r²SCAN, PBEsol and LAK (the meta-GGA of Lebeda, Aschebrock and Kümmel), all on one structure. The junction's potential comes from a slab of 63 atoms, with about 15 Å or more of each crystal, k-points that span 38 Å or more, a Gaussian smearing of 0.1 eV and no search for lower electronic states. Each crystal's potential comes from a bulk run of its own. The plane waves fade out smoothly around 510 eV in r²SCAN, 480 eV in PBEsol and 570 eV in LAK. The conductance per area, G, is averaged over the electrons' energies at 300 K, with the atoms at rest, and is summed over 1,380 inequivalent k-points in r²SCAN, which the program refined. With G₁ and G₂ the perfect crystals' ballistic conductances, the specific resistance is 1/G − (1/G₁ + 1/G₂)/2, a formula that takes the arriving electrons' directions to be randomised. 1 fΩ m² is 10⁻¹⁵ Ω m². Those sizes and methods are of the cell with 5.65 guests per nm². The clean boundary has the same cutoffs, in its own repeat.", "structure_found_by": "The clean boundary is flat, ordered and at 0 K. 2,551 trials on interatomic potentials, ranked by the learned potential PET-MAD, proposed its forms. r²SCAN relaxed the best in a periodic bicrystal, whose boundaries are about 13 Å apart, and this is the lowest that ended soundly, or the simplest that ties with it. It was then set between two perfect crystals at r²SCAN's lattice, which were held at the offset of that bicrystal's grains, and r²SCAN relaxed the 19 Å between them again, in a slab with about 7 Å or more of each. At 1.41 guests per nm², a learned potential proposed the guest's sites, r²SCAN relaxed 8 of them, and the lowest sound one was taken. Each denser cell starts from that site in a smaller repeat, with no new search, so it needn't be the lowest form at its coverage, and whether it would form wasn't calculated. Every cell was relaxed as a bicrystal with guests at one of its two boundaries, whose grains could part and slide, and then between perfect crystals as the clean one was. The guests are an ordered array, and not a random one. The dilute guest had no moment over 0.1 μB, so no cell has spin.", "tests": "On 15 ordered grain boundaries in 11 conductors, 25 Å of each crystal in the slab changed the resistance by at most 0.5%. Relaxing a region about 10 Å thicker around each of those boundaries changed its resistance by at most 2%. As a second code, SIESTA with TBtrans repeated 200 of our smaller ordered boundaries in PBEsol, on the same structures and by the same formula. Of those, 95 had a guest, and 183 were drawn at random. It gave no result on 2 more. Our DFT code's whole resistance differed from SIESTA's by a median 1.3%, and by at most 20%. In seven null tests, in which the guest was the host's own atom in a shaken supercell, the resistance came within 1.5% of the clean boundary's, and our margin for a real change is twice that. Without the refined run, what the guests add in the main method moved by a median 0.2% of the clean boundary's resistance, and by at most 3%, in 51 cells of 19 cases. A null test at copper's coherent twin was then 3.6% off, so without that run the margin is 7% at a boundary that reflects under a tenth.", "lab_check": "We found no usable measurement of what a known amount of an impurity adds to a boundary's resistance. On elemental metals' clean boundaries this method missed its lab check, as in earlier studies, since real polycrystals resisted up to several times as much.", "the_dilute_site": {"about": "In r²SCAN, PBEsol and RPBE, on r²SCAN's structures, scaled to each method's lattice, at a fixed length and at 0 K. A negative energy favours the boundary over the guest's lowest site in the bulk. In 20 tests, twice the area moved such an energy by about 0.04 eV on average (3 to 6% of the mean size), and by 0.2 eV at most. The lab check above isn't of these energies.", "sort": "an added atom", "distance_from_the_boundary's_plane_A": 0.28, "segregation_energy_eV": {"r²SCAN": -0.29, "PBEsol": -0.25, "RPBE": -0.22}}, "by_coverage": [{"guests_per_nm2": 1.41, "guests'_spacing_along_their_rows_and_between_those_A": [8.5, 8.3], "doubts": ["Some of these results are doubtful; see the notes after them."], "results": {"r²SCAN": {"specific_resistance_fOhm_m2": 0.366, "conductance_per_fOhm_m2": 1.252, "perfect_crystal's_ballistic_conductance_per_fOhm_m2": 2.31, "percent_of_channels_reflected": 45.9, "program's_estimate_of_the_k_sum's_error_in_the_conductance_percent": 0.7}, "PBEsol": {"specific_resistance_fOhm_m2": 0.382, "conductance_per_fOhm_m2": 1.223, "perfect_crystal's_ballistic_conductance_per_fOhm_m2": 2.29, "percent_of_channels_reflected": 46.7, "program's_estimate_of_the_k_sum's_error_in_the_conductance_percent": 0.7}, "LAK": {"specific_resistance_fOhm_m2": 0.347, "conductance_per_fOhm_m2": 1.29, "perfect_crystal's_ballistic_conductance_per_fOhm_m2": 2.33, "percent_of_channels_reflected": 44.8, "program's_estimate_of_the_k_sum's_error_in_the_conductance_percent": 0.8}}, "clean_boundary's_specific_resistance_fOhm_m2": {"r²SCAN": 0.368, "PBEsol": 0.385, "LAK": 0.347}, "added_resistance_fOhm_m2": {"r²SCAN": -0.001, "PBEsol": -0.004, "LAK": 0.0}, "added_as_percent_of_the_clean": {"r²SCAN": 0, "PBEsol": -1, "LAK": 0}, "agreement": "The change is within our margin of 3% in every method.", "in_r²SCAN": {"guest's_neighbours_within_1.25_times_its_shortest_bonds_A": {"Rh": [1.82, 1.83, 1.85, 2.04]}, "widening_over_the_clean_boundary_A": 0.03, "grains'_slide_from_the_start_A": 0.03, "largest_change_in_a_distance_under_3.5_A_from_the_start_A": 0.03, "guest's_Bader_charge_e": -0.12}, "notes_on_the_results": {"doubts": ["In r²SCAN and PBEsol and LAK this cell or the clean one lacks the second, refined self-consistent run, so their difference is less sure."]}}, {"guests_per_nm2": 2.83, "guests'_spacing_along_their_rows_and_between_those_A": [5.4, 6.6], "doubts": ["Some of these results are doubtful; see the notes after them."], "results": {"r²SCAN": {"specific_resistance_fOhm_m2": 0.362, "conductance_per_fOhm_m2": 1.258, "perfect_crystal's_ballistic_conductance_per_fOhm_m2": 2.31, "percent_of_channels_reflected": 45.6, "program's_estimate_of_the_k_sum's_error_in_the_conductance_percent": 0.7}, "PBEsol": {"specific_resistance_fOhm_m2": 0.375, "conductance_per_fOhm_m2": 1.234, "perfect_crystal's_ballistic_conductance_per_fOhm_m2": 2.3, "percent_of_channels_reflected": 46.3, "program's_estimate_of_the_k_sum's_error_in_the_conductance_percent": 0.8}, "LAK": {"specific_resistance_fOhm_m2": 0.347, "conductance_per_fOhm_m2": 1.287, "perfect_crystal's_ballistic_conductance_per_fOhm_m2": 2.33, "percent_of_channels_reflected": 44.7, "program's_estimate_of_the_k_sum's_error_in_the_conductance_percent": 0.7}}, "clean_boundary's_specific_resistance_fOhm_m2": {"r²SCAN": 0.368, "PBEsol": 0.385, "LAK": 0.347}, "added_resistance_fOhm_m2": {"r²SCAN": -0.005, "PBEsol": -0.01, "LAK": 0.0}, "added_as_percent_of_the_clean": {"r²SCAN": -1, "PBEsol": -3, "LAK": 0}, "agreement": "The change is within our margin of 3% in every method.", "in_r²SCAN": {"guest's_neighbours_within_1.25_times_its_shortest_bonds_A": {"Rh": [1.83, 1.83, 1.86, 2.06]}, "widening_over_the_clean_boundary_A": 0.05, "grains'_slide_from_the_start_A": 0.09, "largest_change_in_a_distance_under_3.5_A_from_the_start_A": 0.12, "guest's_Bader_charge_e": -0.12}, "notes_on_the_results": {"doubts": ["In r²SCAN and PBEsol and LAK this cell or the clean one lacks the second, refined self-consistent run, so their difference is less sure."]}}, {"guests_per_nm2": 5.65, "guests'_spacing_along_their_rows_and_between_those_A": [2.7, 6.6], "doubts": ["Some of these results are doubtful; see the notes after them."], "results": {"r²SCAN": {"specific_resistance_fOhm_m2": 0.358, "conductance_per_fOhm_m2": 1.265, "perfect_crystal's_ballistic_conductance_per_fOhm_m2": 2.31, "percent_of_channels_reflected": 45.3, "program's_estimate_of_the_k_sum's_error_in_the_conductance_percent": 0.7}, "PBEsol": {"specific_resistance_fOhm_m2": 0.369, "conductance_per_fOhm_m2": 1.243, "perfect_crystal's_ballistic_conductance_per_fOhm_m2": 2.3, "percent_of_channels_reflected": 45.8, "program's_estimate_of_the_k_sum's_error_in_the_conductance_percent": 0.8}, "LAK": {"specific_resistance_fOhm_m2": 0.346, "conductance_per_fOhm_m2": 1.292, "perfect_crystal's_ballistic_conductance_per_fOhm_m2": 2.33, "percent_of_channels_reflected": 44.6, "program's_estimate_of_the_k_sum's_error_in_the_conductance_percent": 0.8}}, "clean_boundary's_specific_resistance_fOhm_m2": {"r²SCAN": 0.368, "PBEsol": 0.385, "LAK": 0.347}, "added_resistance_fOhm_m2": {"r²SCAN": -0.01, "PBEsol": -0.017, "LAK": -0.002}, "added_as_percent_of_the_clean": {"r²SCAN": -3, "PBEsol": -4, "LAK": -1}, "agreement": "The change is within our margin of 3% in some of the methods.", "in_r²SCAN": {"guest's_neighbours_within_1.25_times_its_shortest_bonds_A": {"Rh": [1.83, 1.84, 1.88, 2.19, 2.19]}, "widening_over_the_clean_boundary_A": 0.1, "grains'_slide_from_the_start_A": 0.15, "largest_change_in_a_distance_under_3.5_A_from_the_start_A": 0.26, "guest's_Bader_charge_e": -0.13}, "notes_on_the_results": {"doubts": ["In r²SCAN and PBEsol and LAK this cell or the clean one lacks the second, refined self-consistent run, so their difference is less sure."]}}], "the_boundary": {"about": "In r²SCAN, for the clean boundary in the periodic bicrystal. A bond joins atoms within 3.24 Å. An atom is disturbed if its neighbours lie, as a root mean square, over a tenth of the shortest bond from their places in either grain.", "lattice_constants_A": [3.801, 3.801, 3.801], "energy_J_m2": 0.969, "excess_volume_A3_per_A2": 0.21, "repeat's_area_A2": 17.7, "the_boundary's_plane_is": "a glide plane", "disturbed_atoms_per_nm2": 33.9, "net_bonds_missing_per_nm2": 22.6, "shortest_distances_A": {"bicrystal": {"Rh–Rh": 2.59}, "bulk": {"Rh–Rh": 2.69}}}, "structure_at_5.65_guests_per_nm2": {"guest's_place_among_the_atoms_between_counted_from_0": 12, "repeat_in_the_plane_A": [[2.6874, 0.0, 0.0], [0.0, 6.5829, 0.0]], "lower_crystal": {"fills_the_heights_below_A": 3.205, "vectors_A": [[-2.6874, 0.0, 0.0], [0.0, -6.5829, 0.0], [1.3437, -2.1943, 0.7758]], "atoms_A": [["Rh", 0.661, 3.843, 6.696]]}, "atoms_between_A": [["Rh", 0.661, 6.036, 3.608], ["Rh", 2.005, 3.84, 4.361], ["Rh", 0.661, 1.644, 5.143], ["Rh", 2.005, 6.035, 5.94], ["Rh", 0.661, 3.837, 6.681], ["Rh", 2.005, 1.648, 7.477], ["Rh", 0.661, 6.052, 8.263], ["Rh", 2.005, 3.858, 8.979], ["Rh", 0.661, 1.647, 9.814], ["Rh", 2.005, 6.034, 10.633], ["Rh", 0.661, 3.821, 11.261], ["Rh", 2.005, 1.738, 12.149], ["H", 2.004, 6.496, 12.407], ["Rh", 2.005, 4.81, 13.235], ["Rh", 0.661, 0.44, 14.05], ["Rh", 2.005, 2.629, 14.71], ["Rh", 0.661, 4.797, 15.534], ["Rh", 2.005, 0.415, 16.339], ["Rh", 0.661, 2.611, 17.065], ["Rh", 2.005, 4.799, 17.868], ["Rh", 0.661, 0.41, 18.642], ["Rh", 2.005, 2.606, 19.392], ["Rh", 0.661, 4.796, 20.193], ["Rh", 2.005, 0.409, 20.97], ["Rh", 0.661, 2.603, 21.726]], "upper_crystal": {"fills_the_heights_above_A": 22.127, "vectors_A": [[2.6874, 0.0, 0.0], [0.0, 6.5829, 0.0], [-1.3437, 2.1943, 0.7758]], "atoms_A": [["Rh", 0.661, 0.412, 18.636]]}}, "run_times": ["r²SCAN relaxation between two leads, in our DFT code, 2 runs (42 to 43 atoms): 49 to 134 s each on 16 vCPUs (AMD EPYC, Intel Xeon 6975P-C).", "r²SCAN relaxation of a bicrystal and its third vector, in our DFT code, 2 runs (128 to 129 atoms): 97 to 454 s each on 32 vCPUs (AMD EPYC 9755).", "r²SCAN relaxation between two leads, in our DFT code, 2 runs (85 to 169 atoms): 321 to 1,002 s each on 32 vCPUs (AMD EPYC 9755, Intel Xeon).", "r²SCAN transmission in our DFT code, in which at least one calculation stopped for want of memory (249 atoms): 1,124 s on 32 vCPUs (AMD EPYC).", "r²SCAN transmission in our DFT code (249 atoms): 430 s on one H100.", "PBEsol transmission in our DFT code, in which at least one calculation stopped for want of memory (249 atoms): 1,163 s on 32 vCPUs (AMD EPYC 9755).", "PBEsol transmission in our DFT code (249 atoms): 402 s on one H100.", "LAK transmission in our DFT code, in which at least one calculation stopped for want of memory (249 atoms): 1,120 s on 32 vCPUs (Intel Xeon).", "LAK transmission in our DFT code (249 atoms): 327 s on one H100.", "r²SCAN transmission in our DFT code, 2 runs (62 to 63 atoms): 736 to 2,332 s each on 16 vCPUs (Intel Xeon 6975P-C, Intel Xeon Platinum 8488C).", "PBEsol transmission in our DFT code, 2 runs (62 to 63 atoms): 761 to 1,342 s each on 16 vCPUs (AMD EPYC 9755, Intel Xeon 6975P-C).", "LAK transmission in our DFT code, 2 runs (62 to 63 atoms): 691 to 1,561 s each on 16 vCPUs (Intel Xeon 6975P-C).", "r²SCAN relaxation of a bicrystal and its third vector, in our DFT code, 4 runs (32 to 65 atoms): 41 to 194 s each on 16 vCPUs (Intel Xeon 6975P-C, Intel Xeon Platinum 8259CL, Intel Xeon Platinum 8488C).", "r²SCAN transmission in our DFT code (125 atoms): 2,478 s on 32 vCPUs (Intel Xeon).", "PBEsol transmission in our DFT code (125 atoms): 1,790 s on 32 vCPUs (AMD EPYC).", "LAK transmission in our DFT code (125 atoms): 2,335 s on 32 vCPUs (AMD EPYC 9755)."]}